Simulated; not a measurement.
{"material": "amorphous SiO₂/largely crystalline HfO₂ with an oxide layer of 50% Be and 50% Mg", "family": "dipole layers between amorphous silica and largely crystalline hafnia", "design": {"dopant": "Mg", "codopant": "Be", "share": 50}, "added_cations_1e14_per_cm2": {"Be": 3.63, "Mg": 3.63}, "method": "Learned potentials made this structure. NEP89 quenched the two films, and PET-MAD relaxed them, and then, with every mass set to 25 u, melted the middle of the stack at 5000 K, held it at 3200 K for 4.5 ps, cooled it to 1400 K in 9 ps and then to 100 K, and relaxed it. r²SCAN at 500 eV (PAW, Γ point, dipole correction) then relaxed it for up to 12 steps, towards 0.12 eV/Å. Atoms tagged 0 stayed where the potentials put them, and those tagged 2 moved as one body. The undoped stacks' and crystalline oxides' values were calculated beforehand in the DFT code, with the same PAW files. A threshold shift is the vacuum step of a blank, which is the same stack with a layer of HfO₂, less this stack's.", "check_against_measurements": "This method missed its check: for six elements, differences between mean shifts were 0.32 V off, where 0.25 was allowed and predicting no change gives 0.44. That supports a large change's direction, and not its size. The other quantities are unchecked. No measured shift was compared for Be.", "limits": "There is no silicon channel, gate metal or fixed charge, and the layer was put at the interface by hand. The potentials have no explicit long-range electrostatics. PET-MAD's energies favour large dipoles more than r²SCAN's do, so it probably exaggerates differences between layers. The slab's free faces can set its gap. The melt's height is fixed by an assumed volume for each oxide, which the added thickness mostly repeats.", "note": "This is one small glass. Its step scatters from glass to glass by 0.6 to 1.2 V, depending on the layer, so only the mean of many is a prediction. A state's shares are as the DFT code divides it among the atoms, and another division would give other shares.", "zero_of_the_shifts": "The blank only adds HfO₂ to HfO₂, which should shift nothing, yet its vacuum step lies 0.26 ± 0.05 V from that of the stack with no layer, for an unknown cause. So the zero of these shifts is unsure by about that much, and those from the blank were mostly more negative than the measured ones. This layer's mean shift is negative from the blank and positive from the stack with no layer, so the calculation doesn't show which way it moves a threshold.", "threshold_shift_of_all_cells_V": {"mean": -0.134, "standard_error": 0.073, "cells": 125, "mean_from_the_stack_with_no_layer": 0.137}, "r2SCAN": {"vacuum_step_hafnia_less_silica_eV": -0.867, "slab_gap_eV": 4.138, "highest_filled_state_shares": {"O": 0.94, "Si": 0.0, "Hf": 0.04, "Mg": 0.0, "Be": 0.01}, "lowest_empty_state_shares": {"O": 0.43, "Si": 0.0, "Hf": 0.57, "Mg": 0.0, "Be": 0.0}, "threshold_shift_V": -0.988, "largest_force_left_eV_per_angstrom": 0.075, "dopants": {"Be": {"effective_coordination_number": 3.48, "oxygen_bond_angstrom": 1.617, "share_of_its_oxygens_on_Si": 0.33, "share_of_its_oxygens_on_Hf": 0.73}, "Mg": {"effective_coordination_number": 4.3, "oxygen_bond_angstrom": 2.013, "share_of_its_oxygens_on_Si": 0.41, "share_of_its_oxygens_on_Hf": 0.76}}, "Si_O_Si_bridges": 42, "oxygens_on_one_Si": 12, "O_O_bonds": 0}, "structure_from_the_learned_potentials": {"cell_angstrom": [10.5, 10.5, 28.0], "elements": "O O O O O O O O O O Si O O Si O Si O Si Si Si O O Si O Si Si O O O O O O O O O Si Si Si Si O O O O Si Si Si Si O O O O O O Si O Si Si Si O Si Si O O O Si O O O O O O O Hf O O Hf O O O Hf Hf O Hf O Hf Hf Hf Hf O Hf O O Hf O O O Hf Hf Hf O O O O O O O O O O O O Hf Hf O Hf Hf O O O Hf O O Hf O O O O O Hf O O O O O O Hf O O Hf O O O O Hf O O Mg O Be O Mg Be Be Be O O O O Mg Mg", "tags": "0000001010011001100101110011100000010111111100110101001010111010101111111112112222111122112121221122222111122212112212111111212121221221221122221111111111111111", "positions_angstrom": [[5.554, 1.892, 6.369], [6.562, 4.452, 5.861], [10.26, 9.547, 7.806], [0.335, 1.472, 8.925], [4.855, 10.169, 7.733], [3.696, 0.195, 5.393], [9.258, 4.611, 11.886], [0.95, 10.071, 5.48], [9.998, 6.791, 13.302], [6.982, 8.707, 7.834], [5.445, 3.518, 6.663], [5.593, 5.677, 13.166], [4.679, 1.947, 11.687], [2.313, 3.588, 6.297], [0.058, 5.784, 8.072], [3.406, 7.344, 9.763], [2.465, 9.079, 15.309], [0.138, 5.9, 6.457], [1.889, 1.726, 8.529], [4.932, 9.073, 11.313], [4.656, 7.613, 8.638], [1.899, 7.263, 9.15], [2.219, 0.054, 15.912], [7.991, 3.726, 9.741], [2.177, 0.62, 5.853], [10.296, 10.442, 9.135], [6.924, 3.332, 12.203], [1.847, 10.13, 17.489], [9.114, 2.11, 11.449], [8.821, 9.131, 5.776], [3.919, 3.954, 6.205], [5.776, 3.847, 8.253], [0.394, 7.495, 6.108], [2.238, 0.575, 7.461], [6.264, 9.827, 5.593], [6.268, 10.494, 13.455], [7.304, 8.705, 6.221], [3.152, 2.002, 11.321], [0.65, 6.241, 9.48], [4.368, 9.705, 18.353], [8.891, 10.456, 9.978], [6.353, 5.561, 10.363], [3.465, 8.689, 10.714], [2.34, 5.043, 11.403], [7.601, 5.665, 6.303], [6.919, 4.729, 9.057], [8.808, 0.552, 11.491], [4.959, 9.96, 12.638], [7.612, 5.646, 7.925], [3.528, 5.985, 10.694], [9.173, 5.46, 5.856], [10.118, 10.479, 12.345], [2.057, 3.175, 7.844], [10.387, 9.056, 6.264], [0.891, 9.813, 10.195], [5.102, 0.3, 6.249], [6.288, 6.268, 11.831], [5.566, 8.991, 8.599], [1.23, 4.94, 10.222], [1.185, 10.116, 11.756], [8.244, 3.459, 11.334], [7.103, 7.134, 5.766], [5.581, 7.676, 11.676], [1.957, 2.213, 5.43], [9.385, 6.204, 11.928], [1.336, 4.87, 5.947], [5.8, 9.633, 10.063], [7.838, 6.766, 12.218], [1.774, 5.663, 12.774], [10.02, 6.815, 10.544], [2.918, 1.693, 9.749], [7.497, 0.173, 12.345], [4.618, 5.802, 14.902], [2.145, 0.894, 12.036], [0.29, 3.803, 15.583], [1.508, 7.208, 21.075], [5.083, 1.862, 19.068], [5.839, 1.491, 14.017], [8.508, 5.843, 22.551], [10.258, 4.543, 22.18], [5.01, 1.959, 21.078], [5.01, 5.84, 22.547], [6.634, 3.135, 18.493], [7.738, 7.625, 18.444], [3.239, 4.574, 18.636], [10.017, 4.172, 17.392], [6.756, 9.792, 22.177], [6.761, 4.547, 22.178], [1.689, 1.774, 19.046], [6.396, 6.172, 17.637], [6.756, 8.319, 20.785], [1.136, 4.576, 18.565], [1.507, 1.957, 21.079], [3.574, 3.021, 17.396], [1.507, 8.648, 22.6], [8.506, 0.59, 22.554], [8.21, 0.886, 16.953], [1.177, 7.65, 14.206], [10.256, 9.794, 22.178], [3.259, 3.069, 20.794], [10.258, 3.069, 20.792], [8.505, 8.649, 22.597], [5.011, 3.4, 22.604], [1.497, 7.259, 18.947], [9.024, 1.362, 15.214], [3.671, 3.901, 14.612], [7.833, 7.322, 15.852], [5.004, 0.59, 22.55], [10.258, 8.319, 20.788], [3.258, 8.32, 20.788], [5.658, 4.603, 16.115], [8.507, 7.207, 21.073], [4.757, 2.66, 15.719], [2.709, 6.493, 14.936], [5.007, 7.208, 21.073], [3.259, 4.543, 22.18], [3.365, 6.01, 17.374], [1.509, 5.839, 22.548], [10.032, 2.103, 17.327], [6.204, 9.169, 18.775], [1.08, 0.986, 15.235], [6.486, 2.086, 16.771], [2.489, 7.79, 17.224], [5.269, 7.378, 18.922], [8.509, 3.4, 22.604], [7.91, 4.517, 17.732], [10.255, 5.791, 20.592], [0.8, 7.389, 16.35], [8.508, 1.957, 21.08], [9.434, 9.872, 17.662], [1.507, 3.397, 22.607], [3.25, 0.542, 20.593], [9.819, 6.164, 17.889], [3.258, 5.792, 20.593], [10.254, 0.541, 20.594], [3.394, 0.989, 18.365], [5.008, 8.648, 22.601], [6.755, 0.542, 20.593], [9.358, 7.953, 16.975], [5.325, 4.702, 18.741], [1.505, 0.589, 22.552], [6.76, 5.792, 20.59], [6.761, 3.07, 20.79], [3.256, 9.795, 22.178], [3.61, 0.902, 16.114], [6.863, 9.725, 16.958], [1.808, 4.535, 14.436], [8.132, 1.833, 18.898], [10.443, 2.119, 15.75], [5.412, 7.346, 16.107], [0.238, 0.565, 18.546], [6.58, 8.506, 15.806], [0.45, 6.024, 18.94], [5.795, 2.401, 12.567], [2.667, 3.499, 11.741], [6.81, 9.276, 14.388], [9.894, 8.767, 14.904], [1.541, 8.893, 12.717], [10.086, 0.064, 14.316], [8.355, 7.839, 14.004]]}, "structure_after_r2SCAN": {"cell_angstrom": [10.5, 10.5, 28.0], "elements": "O O O O O O O O O O Si O O Si O Si O Si Si Si O O Si O Si Si O O O O O O O O O Si Si Si Si O O O O Si Si Si Si O O O O O O Si O Si Si Si O Si Si O O O Si O O O O O O O Hf O O Hf O O O Hf Hf O Hf O Hf Hf Hf Hf O Hf O O Hf O O O Hf Hf Hf O O O O O O O O O O O O Hf Hf O Hf Hf O O O Hf O O Hf O O O O O Hf O O O O O O Hf O O Hf O O O O Hf O O Mg O Be O Mg Be Be Be O O O O Mg Mg", "tags": "0000001010011001100101110011100000010111111100110101001010111010101111111112112222111122112121221122222111122212112212111111212121221221221122221111111111111111", "positions_angstrom": [[5.554, 1.892, 6.369], [6.562, 4.452, 5.861], [10.26, 9.547, 7.806], [0.335, 1.472, 8.925], [4.855, 10.169, 7.733], [3.696, 0.195, 5.393], [9.266, 4.572, 11.773], [0.95, 10.071, 5.48], [10.244, 6.626, 13.204], [6.982, 8.707, 7.834], [5.445, 3.518, 6.663], [5.94, 5.621, 13.153], [4.731, 1.805, 11.686], [2.313, 3.588, 6.297], [0.058, 5.784, 8.072], [3.466, 7.303, 9.762], [3.028, 8.812, 15.02], [0.138, 5.9, 6.457], [1.889, 1.726, 8.529], [4.995, 9.009, 11.344], [4.656, 7.613, 8.638], [1.974, 7.211, 9.13], [2.874, -0.239, 15.717], [7.99, 3.666, 9.666], [2.177, 0.62, 5.853], [10.296, 10.442, 9.135], [6.979, 3.203, 12.119], [2.564, 9.75, 17.286], [9.19, 2.054, 11.393], [8.821, 9.131, 5.776], [3.919, 3.954, 6.205], [5.776, 3.847, 8.253], [0.394, 7.495, 6.108], [2.238, 0.575, 7.461], [6.264, 9.827, 5.593], [6.487, 10.29, 13.43], [7.304, 8.705, 6.221], [3.219, 1.943, 11.307], [0.734, 6.194, 9.453], [5.112, 9.399, 18.215], [8.916, 10.402, 9.964], [6.457, 5.563, 10.366], [3.513, 8.603, 10.779], [2.483, 4.992, 11.353], [7.601, 5.665, 6.303], [6.919, 4.729, 9.057], [8.908, 0.493, 11.48], [5.091, 9.83, 12.71], [7.612, 5.646, 7.925], [3.646, 5.902, 10.609], [9.173, 5.46, 5.856], [10.233, 10.415, 12.273], [2.057, 3.175, 7.844], [10.387, 9.056, 6.264], [0.964, 9.782, 10.107], [5.102, 0.3, 6.249], [6.494, 6.287, 11.817], [5.566, 8.991, 8.599], [1.315, 4.899, 10.229], [1.273, 10.046, 11.664], [8.287, 3.382, 11.248], [7.103, 7.134, 5.766], [5.671, 7.616, 11.643], [1.957, 2.213, 5.43], [9.518, 6.145, 11.858], [1.336, 4.87, 5.947], [5.787, 9.621, 10.069], [8.033, 6.838, 12.131], [2.057, 5.662, 12.756], [10.132, 6.798, 10.495], [2.941, 1.726, 9.731], [7.597, 0.011, 12.243], [5.081, 5.594, 14.936], [2.209, 0.831, 11.982], [0.903, 3.508, 15.395], [2.241, 6.839, 20.884], [5.814, 1.508, 18.888], [6.148, 1.328, 13.926], [9.241, 5.473, 22.36], [10.991, 4.174, 21.989], [5.744, 1.59, 20.887], [5.744, 5.47, 22.356], [7.317, 2.839, 18.35], [8.455, 7.302, 18.347], [3.914, 4.296, 18.461], [10.668, 3.872, 17.215], [7.489, 9.422, 21.986], [7.494, 4.177, 21.987], [2.402, 1.403, 18.86], [7.078, 5.882, 17.479], [7.49, 7.95, 20.594], [1.814, 4.24, 18.352], [2.24, 1.588, 20.888], [4.266, 2.699, 17.299], [2.24, 8.279, 22.409], [9.239, 0.221, 22.364], [8.888, 0.625, 16.808], [1.557, 7.405, 14.058], [10.989, 9.424, 21.987], [3.992, 2.7, 20.603], [10.991, 2.7, 20.601], [9.238, 8.28, 22.406], [5.745, 3.03, 22.414], [2.267, 6.866, 18.708], [9.659, 1.114, 15.065], [4.215, 3.682, 14.544], [8.255, 7.044, 15.778], [5.738, 0.221, 22.359], [10.991, 7.95, 20.597], [3.991, 7.951, 20.597], [6.314, 4.378, 15.956], [9.241, 6.838, 20.882], [5.394, 2.462, 15.607], [3.173, 6.3, 14.857], [5.74, 6.838, 20.882], [3.992, 4.174, 21.989], [4.039, 5.615, 17.067], [2.242, 5.469, 22.357], [10.726, 1.801, 17.165], [6.917, 8.885, 18.669], [1.706, 0.7, 15.102], [7.162, 1.827, 16.601], [3.125, 7.436, 16.885], [5.982, 7.058, 18.766], [9.242, 3.031, 22.414], [8.574, 4.232, 17.572], [10.988, 5.421, 20.402], [1.325, 7.205, 16.149], [9.241, 1.587, 20.889], [10.096, 9.584, 17.534], [2.24, 3.028, 22.417], [3.984, 0.172, 20.402], [10.512, 5.87, 17.68], [3.991, 5.423, 20.403], [10.987, 0.172, 20.404], [4.108, 0.647, 18.179], [5.741, 8.278, 22.41], [7.488, 0.172, 20.403], [9.899, 7.694, 16.835], [5.999, 4.394, 18.571], [2.238, 0.22, 22.361], [7.493, 5.422, 20.399], [7.494, 2.701, 20.6], [3.99, 9.425, 21.987], [4.258, 0.61, 15.945], [7.558, 9.43, 16.854], [2.359, 4.265, 14.249], [8.836, 1.535, 18.723], [11.092, 1.839, 15.588], [5.836, 7.192, 16.048], [0.954, 0.227, 18.349], [7.011, 8.282, 15.751], [1.172, 5.702, 18.693], [5.91, 2.229, 12.503], [2.764, 3.452, 11.798], [7.106, 9.09, 14.329], [10.272, 8.538, 14.836], [1.611, 8.871, 12.689], [10.698, -0.225, 14.201], [8.69, 7.713, 13.958]]}, "run_times": ["melt and quench of 2 cells with the learned potential PET-MAD, 64 runs (160 atoms): 2,148 to 7,943 s each on 4 vCPUs (AMD EPYC, Intel Xeon).", "r²SCAN relaxation, 126 runs (160 atoms): 101 to 791 s each on 16 vCPUs (AMD EPYC, Intel Xeon).", "HSE06 single point, 4 runs (160 atoms): 426 to 880 s each on 16 vCPUs (AMD EPYC, Intel Xeon)."]}